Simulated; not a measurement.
{"formula": "GaAlTe2", "space_group": "P-6m2", "property": "point defect", "of": {"defect": "Al vacancy"}, "method": {"name": "r²SCAN+rVV10 supercell at one k-point, searched from several starting structures in PBEsol, corrected for its size, and set against HSE06's band edges", "program": "VASP 6.6.1, with our DFT code for the band edges and the permittivity, and pydefect 0.10.1 for the correction"}, "notes": ["Charges from +3 to −1 were calculated, in a supercell of 56 atoms whose images lie 10.8 Å apart. There, at one mean-value k-point, away from Γ, VASP relaxed eleven defect structures with PBEsol, and then, with r²SCAN+rVV10, the best at each charge that the defect held. A relaxation stops, often at its first step in the second functional, once it is predicted to gain under 4 meV more in the first or 8 meV in the second, and that gain is counted. One that runs out of steps may have up to 50 meV left. The size correction (after Kumagai and Oba) uses a static permittivity taken as 6.7 to 10.7 by axis. In our DFT code's perturbation theory with r²SCAN a polar vibration is too near zero in frequency to fix the permittivity, and that vibration is taken as real and very soft.", "Only the nearest neighbours are listed, so longer bonds may be left out.", "The remaining notes are on the crystal's structure and ground state.", "Without spin–orbit coupling, a narrow gap in r²SCAN+rVV10 of a compound of Sb, Te, Hg or Tl can be too wide as well as too narrow."], "caution": "The crystal's structure or ground state is in some doubt; see the notes after the results.", "values": {"host_band_gap_eV": 1.2, "stable_charges": [0, -1], "transition_levels": [{"charges": "0/-1", "above_valence_band_eV": 0.05, "below_conduction_band_eV": 1.14, "kind": "shallow acceptor"}], "formation_energy_with_fermi_level_at_valence_band_top_eV": {"0": 1.89, "-1": 1.94}, "formation_energy_with_fermi_level_in_mid_gap_eV": 1.34, "growth_for_these_energies": {"favours_the_defect": "most", "chemical_potentials_from_elements_at_0_K_eV": {"Al": -0.04}, "in_equilibrium_with": ["the phases into which the crystal would decompose, in its place", "elemental Ga", "solid Al₇Te₁₀ from the Materials Project", "solid Ga₂AlTe₃ from OQMD"]}}, "structure": {"cell": {"a": 4.076, "c": 17.142}, "sites": [["Ga", "2g", 0, 0, 0.0708], ["Al", "2h", "1/3", "2/3", 0.4253], ["Te", "2g", 0, 0, 0.3513], ["Te", "2i", "2/3", "1/3", 0.144]], "relaxed_in": "r²SCAN+rVV10", "starting_structure": "a calculated one, made by putting other elements into a structure from the Materials Project or the Crystallography Open Database and relaxing it with the learned potential PET-OMat"}, "ground_state": {"method": "r²SCAN+rVV10", "program": "our DFT code", "energy_above_hull_meV_per_atom": 14, "magnetic_order": "none"}, "notes_on_the_results": {"notes": ["Aligned by the mean electrostatic potential, HSE06's valence-band top lies 0.20 eV below r²SCAN+rVV10's, and its conduction-band bottom 0.21 eV above r²SCAN+rVV10's, whose gap is 0.80 eV with the supercell's settings. These values leave out spin–orbit coupling, which narrows the ground state's gap by 0.08 eV. Unless it is said below, a deep level stays put while those edges move, so its depth changes by that edge's shift.", "The level (0/−1) is shallow: no deeper state of its hole was found by a search that began in PBEsol, and a hydrogen-like model with a calculated band mass of 0.33 free-electron masses binds it by roughly 0.054 eV.", "At a charge of −1, one Al atom nearby moves 1.3 Å, to lie between two empty sites, and then has 6 Te at 2.96 to 3.08 Å.", "These energies put the crystal 12 meV per atom above its competing phases of other formulas, which is within the functional's error, so it is taken as level with them, which narrows the chemical potentials' range or fixes them.", "The remaining notes are on the crystal's structure and ground state.", "The crystal lies 14 meV per atom above another structure of this formula, one from our own calculations in space group Cm."], "on_the_method": {"known_error": "This sort of defect wasn't checked systematically, but donors' levels deeper than 0.1 eV were 0.4 eV from measured ones on average, and anion vacancies' 0.6 eV; formation energies were 0.5 eV off for Schottky and Frenkel pairs, nearly all in halides, and a like calculation of neutral oxygen vacancies was 0.8 eV off."}}, "run_times": {"this_property": ["Our DFT code, r²SCAN single point, 2 runs (8 atoms): 11 s (72 k-points) and 16 s (243 k-points) on 4 vCPUs (AMD EPYC).", "Our DFT code, r²SCAN single point with band energies, 2 runs (8 atoms, 128 k-points): 17 s (bands at 18 k-points) and 32 s (bands at 79 k-points) on 4 vCPUs (AMD EPYC).", "Our DFT code, HSE06 single point with band energies (8 atoms, 98 k-points, bands at 2 k-points): 73 s on 16 vCPUs (AMD EPYC).", "Our DFT code, r²SCAN single point with band energies (8 atoms, 98 k-points, bands at 4 k-points): 9 s on 4 vCPUs (AMD EPYC).", "Our DFT code, r²SCAN DFPT Γ-point phonons, permittivity and Born charges with their ground state (8 atoms, 128 k-points, 363-point k-mesh for the density and further k-points of its own for the field's response): 65 s on 16 vCPUs (AMD EPYC).", "pydefect, finite-size charge corrections, 10 runs: 3 s each on 4 vCPUs (AMD EPYC), summing to 30 s.", "Its runs, timed or not, include those on the perfect crystal, and any on an element, but not those behind its hull of competing phases."]}}